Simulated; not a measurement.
{"formula": "NiRhSe4", "space_group": "P2/m", "property": "Bader charges", "method": {"name": "r²SCAN+rVV10, with Bader's analysis of the density", "program": "our DFT code", "known_error": "In our tests on over 100 crystals, our DFT code's and VASP's mean charges of an element differed by 0.01 e in the median, and by about 0.3 e at most, in perchlorates, where our DFT code's match a calculation with all the electrons."}, "notes": ["A Bader charge is not an oxidation state: in a salt it's usually smaller, and in an alloy it also counts how the atoms share the space.", "Our own script averages the atoms' charges, and gives any maximum of the density on a bond between two like atoms of a non-metal or metalloid to those atoms.", "Electrons between the atoms, as in an electride, count as an atom's unless the density has a maximum there."], "values": {"mean_charges_e": {"Ni": 0.48, "Rh": 0.31, "Se": -0.2}, "mean_basin_volumes_Å3": {"Ni": 10.6, "Rh": 15.2, "Se": 21.6}}, "structure": {"cell": {"a": 4.977, "b": 3.622, "c": 6.228, "beta": 90.57}, "sites": [["Ni", "1a", 0, 0, 0], ["Rh", "1f", 0, 0.5, 0.5], ["Se", "2m", 0.2617, 0, 0.332], ["Se", "2n", 0.2406, 0.5, 0.846]], "relaxed_in": "r²SCAN+rVV10", "starting_structure": "a calculated one from the Alexandria database"}, "ground_state": {"method": "r²SCAN+rVV10", "program": "our DFT code", "energy_above_hull_meV_per_atom": 26, "magnetic_order": "none"}, "run_times": {"this_property": ["Our DFT code, r²SCAN+rVV10 single point with Bader charges (6 atoms, 768 k-points): 14 s on 16 vCPUs (AMD EPYC)."]}}